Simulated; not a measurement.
{"formula": "KPuTiO6", "space_group": "P-31c", "property": "effective masses", "method": {"name": "r²SCAN without spin–orbit coupling or phonons, as the bare bands' conductivity masses, averaged over each edge's carriers at 300 K", "program": "The DFT code and BoltzTraP2 26.3.1"}, "notes": ["A carrier's mass is the harmonic mean over directions.", "The distance to the next band is the least at one k-point, among the states within 0.1 eV of the edge.", "The masses are averaged over magnetic domains.", "The moments are held in their order, which a real crystal may have lost at 300 K. Another order, even of nearly the same energy, can halve or double a heavy mass.", "Values are capped at 50 mₑ. A heavier mass is only rough, and the interpolation's noise can make it far too light.", "In reality an actinide's 5f bands are much changed by spin–orbit coupling and by correlation, which are left out, so the figures for any edge that is made of them are only a rough guide.", "The remaining notes are on the crystal's structure and ground state.", "A partly filled 5f shell has several states in r²SCAN, and a calculation can end in one that is up to 0.1 eV per atom above the lowest, with another gap and another ranking of the magnetic orders.", "r²SCAN puts the filled 5f levels of plutonium too high and the empty ones too low, so the real gap may be much wider than r²SCAN's, as it was by 1.5 to 2 eV in our tests of three dioxides.", "With spin–orbit coupling a gap in r²SCAN is usually too narrow, so it needn't be nearer the real one than the gap without.", "r²SCAN can choose the wrong magnetic order, or give one to a crystal that really has none."], "caution": "Some of these results are doubtful; see the notes after them.", "values": {"electron_mass_mₑ": 39, "electron_masses_by_direction_mₑ": {"in the ab plane": 26, "along c": "over 50"}, "electron_density_of_states_mass_mₑ": 23, "effective_density_of_conduction_states_at_300_K_per_cm3": 2.8e+21, "distance_to_the_next_conduction_band_of_its_spin_eV": 0.0, "hole_mass_mₑ": 10, "hole_masses_by_direction_mₑ": {"in the ab plane": 10, "along c": 11}, "hole_density_of_states_mass_mₑ": 6.6, "effective_density_of_valence_states_at_300_K_per_cm3": 4.3e+20, "distance_to_the_next_valence_band_of_its_spin_eV": 0.0}, "structure": {"cell": {"a": 5.34, "c": 11.673}, "sites": [["K", "2b", 0, 0, 0], ["Pu", "2c", "1/3", "2/3", 0.25], ["Ti", "2d", "2/3", "1/3", 0.25], ["O", "12i", 0.0039, 0.3811, 0.6589]], "relaxed_in": "r²SCAN", "starting_structure": "a calculated one from the Alexandria database"}, "ground_state": {"method": "r²SCAN", "program": "dft", "energy_above_hull_meV_per_atom": 105, "magnetic_order": "antiferromagnetic", "kind_of_order_is_decided_in_this_method": false}, "notes_on_the_results": {"notes": ["Electrons: 26.3 mₑ in the ab plane and 990 along c, with a harmonic mean of 38.9. Their density-of-states mass, with all bands and valleys, is 23.4 mₑ. Two bands of one spin meet at the edge, to within 5 meV.", "HSE06 puts a band edge in another valley, so the masses may differ from these.", "The magnetic cell is twice as large as the crystal's primitive cell. That folds the bands, so the next band can be the same one, brought from another wavevector.", "The remaining notes are on the crystal's structure and ground state.", "The ground state's moments on plutonium are the spins alone, without the orbital moments that spin–orbit coupling brings. The real moments on plutonium, and their order, may be quite different, or they may vanish.", "The magnetic order is undecided, since the lowest states are too close to rank with confidence.", "The gap depends on the order: in r²SCAN and on the same k-points, another state, with a net moment of 1.0 μB per formula unit, has a gap that is 0.10 eV narrower.", "The ground state's band edges weren't searched for again with spin–orbit coupling, so its gap with that may be too wide."], "on_the_method": {"known_error": "We have no test on magnets or on bands as narrow as its electrons' and holes', whose masses depend strongly on the functional, and whose real carriers often hop as small polarons."}}, "run_times": {"this_property": ["r²SCAN single point with band energies, 7 runs (36 atoms, 96 k-points, spin-polarised): from 1.8 min (bands at 1 k-point) to 4.3 min (bands at 141 k-points) on 16 vCPUs (Intel Xeon), summing to 24 min.", "BoltzTraP2, band interpolation and Boltzmann transport (36 atoms, 48 bands, 142 irreducible k-points): 9 s on 4 vCPUs (Intel Xeon).", "Together these used 6.5 vCPU-hours."]}}